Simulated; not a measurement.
{"material": "amorphous SiO₂/largely crystalline HfO₂ with an oxide layer of 75% Ac and 25% Y", "family": "dipole layers between amorphous silica and largely crystalline hafnia", "design": {"dopant": "Y", "codopant": "Ac", "share": 75}, "added_cations_1e14_per_cm2": {"Ac": 5.44, "Y": 1.81}, "method": "Learned potentials made this structure. NEP89 quenched the two films, and PET-MAD relaxed them, and then, with every mass set to 25 u, melted the middle of the stack at 5000 K, held it at 3200 K for 4.5 ps, cooled it to 1400 K in 9 ps and then to 100 K, and relaxed it. r²SCAN at 500 eV (PAW, Γ point, dipole correction) then relaxed it for up to 12 steps, towards 0.12 eV/Å. Atoms tagged 0 stayed where the potentials put them, and those tagged 2 moved as one body. The undoped stacks' and crystalline oxides' values were calculated beforehand in the DFT code, with the same PAW files. A threshold shift is the vacuum step of a blank, which is the same stack with a layer of HfO₂, less this stack's.", "check_against_measurements": "This method missed its check: for six elements, differences between mean shifts were 0.32 V off, where 0.25 was allowed and predicting no change gives 0.44. That supports a large change's direction, and not its size. The other quantities are unchecked. No measured shift was compared for Ac. Measured with Y alone, in other stacks: −0.14 V for 0.1 nm of its oxide, and −0.22 V for 0.7 nm (Zheng et al., IEEE Transactions on Electron Devices, 2022).", "limits": "There is no silicon channel, gate metal or fixed charge, and the layer was put at the interface by hand. The potentials have no explicit long-range electrostatics. PET-MAD's energies favour large dipoles more than r²SCAN's do, so it probably exaggerates differences between layers. The slab's free faces can set its gap. The melt's height is fixed by an assumed volume for each oxide, which the added thickness mostly repeats.", "note": "This is one small glass. Its step scatters from glass to glass by 0.6 to 1.2 V, depending on the layer, so only the mean of many is a prediction. A state's shares are as the DFT code divides it among the atoms, and another division would give other shares.", "zero_of_the_shifts": "The blank only adds HfO₂ to HfO₂, which should shift nothing, yet its vacuum step lies 0.26 ± 0.05 V from that of the stack with no layer, for an unknown cause. So the zero of these shifts is unsure by about that much, and those from the blank were mostly more negative than the measured ones.", "threshold_shift_of_all_cells_V": {"mean": -0.555, "standard_error": 0.07, "cells": 128, "mean_from_the_stack_with_no_layer": -0.291}, "r2SCAN": {"vacuum_step_hafnia_less_silica_eV": -0.904, "slab_gap_eV": 4.365, "highest_filled_state_shares": {"O": 0.95, "Si": 0.0, "Hf": 0.05, "Ac": 0.0, "Y": 0.0}, "lowest_empty_state_shares": {"O": 0.59, "Si": 0.04, "Hf": 0.15, "Ac": 0.21, "Y": 0.01}, "threshold_shift_V": -0.523, "largest_force_left_eV_per_angstrom": 0.057, "dopants": {"Ac": {"effective_coordination_number": 5.38, "oxygen_bond_angstrom": 2.531, "share_of_its_oxygens_on_Si": 0.46, "share_of_its_oxygens_on_Hf": 0.54}, "Y": {"effective_coordination_number": 5.42, "oxygen_bond_angstrom": 2.273, "share_of_its_oxygens_on_Si": 0.58, "share_of_its_oxygens_on_Hf": 0.33}}, "Si_O_Si_bridges": 42, "oxygens_on_one_Si": 12, "O_O_bonds": 0}, "structure_from_the_learned_potentials": {"cell_angstrom": [10.5, 10.5, 30.0], "elements": "O Si Si Si O O O Si O O O Si Si O Si O Si Si Si O Si O O Si O O O Si Si O O O O O Si O O Si O O Si O O O O Si O O Si O O O O Si O Si O O O Si Si O O Si O O O O O O O O O O O O O O O Hf O O O Hf O O O Hf O O Hf O Hf O O O O Hf O O O Hf O O Hf O O Hf Hf Hf O O O Hf O Hf O O O O O Hf Hf Hf Hf O O O Hf Hf O O Hf O O O Hf Hf Hf O Hf O O O O O Ac O O Ac O O Ac O Ac O Ac O Y O Ac Y O O", "tags": "00111100000110111001000110100110001110100111110011010100111110001101111012212111111212121221211121122221122121122121221212122111122212221121222111111111111111111111", "positions_angstrom": [[3.377, 3.662, 5.995], [4.443, 4.417, 6.979], [7.173, 6.59, 9.128], [3.788, 10.042, 15.052], [7.67, 7.014, 12.608], [1.115, 6.462, 12.006], [4.053, 10.207, 8.444], [3.452, 9.07, 7.441], [10.32, 10.194, 5.809], [0.429, 7.787, 7.092], [9.6, 4.135, 7.306], [3.242, 9.192, 12.297], [4.612, 0.25, 9.832], [0.727, 4.237, 5.351], [7.865, 3.099, 15.393], [3.994, 1.727, 9.898], [0.73, 7.843, 11.356], [1.226, 7.245, 8.44], [0.24, 4.218, 8.425], [5.001, 2.192, 13.223], [5.361, 7.169, 6.923], [0.87, 9.965, 8.263], [9.397, 2.346, 5.318], [8.247, 7.953, 11.487], [0.848, 1.328, 10.054], [4.699, 8.564, 6.537], [7.424, 1.31, 11.722], [9.644, 3.925, 5.72], [10.428, 0.563, 8.939], [1.672, 9.071, 11.846], [8.984, 0.175, 9.703], [4.219, 6.012, 6.856], [7.773, 5.666, 7.951], [6.551, 6.678, 5.931], [0.486, 2.631, 10.989], [6.075, 3.273, 10.164], [10.34, 3.674, 9.886], [0.819, 9.331, 6.763], [6.776, 2.02, 15.958], [2.749, 7.837, 8.278], [1.814, 3.294, 6.198], [8.274, 7.487, 9.91], [5.25, 9.339, 14.771], [4.137, 0.982, 15.666], [5.899, 4.576, 12.555], [4.516, 3.637, 12.793], [6.019, 4.172, 6.586], [0.948, 5.666, 8.536], [7.583, 0.164, 10.541], [6.238, 0.266, 9.667], [9.992, 1.498, 7.685], [9.777, 8.379, 11.93], [1.41, 1.772, 5.787], [4.458, 3.25, 9.904], [2.364, 9.515, 6.313], [7.235, 5.285, 6.441], [3.702, 4.449, 13.958], [1.392, 3.389, 12.042], [0.599, 7.857, 9.778], [8.394, 2.491, 12.272], [6.702, 4.402, 11.138], [4.112, 3.984, 8.504], [5.928, 7.349, 8.451], [10.37, 1.303, 6.104], [6.53, 5.767, 10.353], [9.869, 1.965, 12.021], [1.483, 3.366, 7.796], [7.43, 9.359, 11.497], [4.135, 9.94, 11.156], [8.186, 3.918, 11.547], [3.858, 3.88, 11.286], [8.346, 4.826, 5.325], [10.175, 1.791, 18.581], [3.409, 5.364, 22.865], [10.408, 0.113, 22.862], [8.652, 1.372, 21.074], [6.908, 7.891, 22.674], [0.565, 4.148, 19.414], [6.053, 9.627, 17.811], [3.29, 8.263, 20.556], [5.158, 6.698, 21.075], [8.533, 3.79, 20.179], [1.475, 9.26, 20.433], [10.409, 3.89, 24.25], [1.747, 2.624, 16.829], [8.657, 2.596, 24.622], [7.268, 4.594, 15.419], [1.659, 1.227, 23.144], [6.498, 6.834, 18.866], [5.158, 7.849, 24.63], [3.409, 3.889, 24.247], [5.332, 9.182, 20.62], [5.16, 1.226, 23.144], [1.676, 1.842, 20.84], [3.528, 6.894, 18.927], [5.888, 4.442, 17.956], [3.407, 2.638, 22.661], [0.098, 3.557, 17.434], [5.064, 1.381, 21.034], [1.662, 5.036, 24.681], [3.409, 0.111, 22.859], [8.659, 6.482, 23.162], [1.658, 2.596, 24.615], [7.978, 2.586, 13.814], [10.155, 7.038, 16.85], [8.659, 10.293, 24.678], [10.41, 5.366, 22.869], [7.006, 7.918, 20.529], [10.408, 9.146, 24.257], [10.162, 2.62, 20.496], [5.506, 6.597, 16.175], [5.159, 2.595, 24.616], [10.401, 2.641, 22.663], [7.214, 5.829, 17.094], [5.159, 5.035, 24.68], [10.252, 8.14, 20.547], [10.4, 7.893, 22.675], [8.656, 7.85, 24.636], [0.301, 7.256, 18.817], [6.907, 2.639, 22.662], [1.27, 5.415, 17.117], [8.658, 1.229, 23.147], [7.039, 2.637, 20.547], [5.161, 6.478, 23.158], [6.91, 3.888, 24.25], [8.674, 6.831, 21.073], [3.54, 9.496, 18.88], [3.8, 1.671, 18.752], [5.203, 0.216, 19.29], [3.409, 9.144, 24.253], [6.911, 5.364, 22.866], [1.66, 10.291, 24.675], [1.713, 5.733, 19.1], [5.158, 10.291, 24.676], [1.656, 7.85, 24.628], [8.661, 5.037, 24.682], [5.036, 5.416, 19.503], [3.521, 2.691, 20.529], [6.909, 9.144, 24.256], [6.806, 1.427, 18.964], [1.659, 6.479, 23.158], [6.91, 0.111, 22.862], [3.406, 7.889, 22.673], [9.348, 2.849, 15.989], [9.189, 5.241, 17.317], [2.932, 9.182, 16.124], [1.648, 0.25, 18.087], [0.219, 7.075, 14.93], [8.338, 10.268, 14.84], [1.336, 5.028, 13.689], [10.482, 9.303, 16.797], [8.24, 7.58, 16.691], [4.192, 3.086, 16.609], [8.601, 9.082, 19.826], [8.247, 10.435, 17.421], [5.346, 3.87, 20.696], [5.678, 6.826, 13.821], [2.986, 10.151, 13.627], [6.418, 0.726, 14.162], [3.256, 4.33, 19.283], [10.394, 9.364, 14.342], [4.573, 8.184, 17.287], [3.865, 7.789, 12.701], [1.75, 6.691, 20.965]]}, "structure_after_r2SCAN": {"cell_angstrom": [10.5, 10.5, 30.0], "elements": "O Si Si Si O O O Si O O O Si Si O Si O Si Si Si O Si O O Si O O O Si Si O O O O O Si O O Si O O Si O O O O Si O O Si O O O O Si O Si O O O Si Si O O Si O O O O O O O O O O O O O O O Hf O O O Hf O O O Hf O O Hf O Hf O O O O Hf O O O Hf O O Hf O O Hf Hf Hf O O O Hf O Hf O O O O O Hf Hf Hf Hf O O O Hf Hf O O Hf O O O Hf Hf Hf O Hf O O O O O Ac O O Ac O O Ac O Ac O Ac O Y O Ac Y O O", "tags": "00111100000110111001000110100110001110100111110011010100111110001101111012212111111212121221211121122221122121122121221212122111122212221121222111111111111111111111", "positions_angstrom": [[3.377, 3.662, 5.995], [4.443, 4.417, 6.979], [7.184, 6.603, 9.121], [3.914, 10.07, 14.954], [7.783, 6.919, 12.52], [1.133, 6.404, 11.802], [4.053, 10.207, 8.444], [3.452, 9.07, 7.441], [10.32, 10.194, 5.809], [0.429, 7.787, 7.092], [9.6, 4.135, 7.306], [3.275, 9.126, 12.263], [4.638, 0.223, 9.836], [0.727, 4.237, 5.351], [8.006, 3.192, 15.297], [4.043, 1.71, 9.919], [0.749, 7.831, 11.289], [1.226, 7.245, 8.44], [0.24, 4.218, 8.425], [5.077, 2.152, 13.118], [5.361, 7.169, 6.923], [0.87, 9.965, 8.263], [9.397, 2.346, 5.318], [8.312, 7.941, 11.46], [0.886, 1.315, 10.025], [4.699, 8.564, 6.537], [7.488, 1.301, 11.696], [9.644, 3.925, 5.72], [10.428, 0.563, 8.939], [1.719, 9.048, 11.767], [8.996, 0.157, 9.69], [4.219, 6.012, 6.856], [7.773, 5.666, 7.951], [6.551, 6.678, 5.931], [0.573, 2.623, 10.979], [6.127, 3.26, 10.073], [10.387, 3.652, 9.88], [0.819, 9.331, 6.763], [6.855, 2.172, 15.847], [2.749, 7.837, 8.278], [1.814, 3.294, 6.198], [8.291, 7.51, 9.867], [5.35, 9.332, 14.631], [4.301, 1.016, 15.53], [6.035, 4.507, 12.495], [4.636, 3.618, 12.74], [6.019, 4.172, 6.586], [0.948, 5.666, 8.536], [7.604, 0.137, 10.54], [6.261, 0.223, 9.663], [9.992, 1.498, 7.685], [9.828, 8.401, 11.893], [1.41, 1.772, 5.787], [4.502, 3.238, 9.889], [2.364, 9.515, 6.313], [7.235, 5.285, 6.441], [3.921, 4.47, 13.943], [1.496, 3.349, 12.032], [0.553, 7.904, 9.719], [8.476, 2.49, 12.2], [6.781, 4.368, 11.054], [4.112, 3.984, 8.504], [5.928, 7.349, 8.451], [10.37, 1.303, 6.104], [6.548, 5.756, 10.322], [9.943, 1.937, 11.981], [1.483, 3.366, 7.796], [7.466, 9.334, 11.499], [4.195, 9.862, 11.136], [8.27, 3.874, 11.398], [3.942, 3.912, 11.259], [8.346, 4.826, 5.325], [10.502, 1.942, 18.441], [3.757, 5.546, 22.684], [10.756, 0.294, 22.681], [8.985, 1.578, 20.906], [7.255, 8.073, 22.494], [0.901, 4.31, 19.217], [6.388, 9.834, 17.618], [3.648, 8.399, 20.368], [5.476, 6.871, 20.899], [8.894, 3.981, 19.998], [1.823, 9.398, 20.257], [10.757, 4.072, 24.07], [1.957, 2.76, 16.587], [9.005, 2.778, 24.441], [7.493, 4.714, 15.28], [2.006, 1.408, 22.964], [6.831, 6.999, 18.701], [5.505, 8.03, 24.449], [3.757, 4.07, 24.066], [5.728, 9.354, 20.447], [5.508, 1.407, 22.964], [2.025, 2.017, 20.686], [3.859, 7.044, 18.734], [6.276, 4.545, 17.876], [3.755, 2.819, 22.48], [0.352, 3.691, 17.268], [5.399, 1.548, 20.863], [2.01, 5.218, 24.5], [3.756, 0.292, 22.678], [9.006, 6.664, 22.981], [2.005, 2.778, 24.434], [8.092, 2.667, 13.733], [10.435, 7.244, 16.647], [9.006, 10.474, 24.498], [10.757, 5.548, 22.688], [7.372, 8.091, 20.337], [10.755, 9.327, 24.076], [10.513, 2.791, 20.319], [5.752, 6.643, 16.09], [5.506, 2.776, 24.436], [10.749, 2.823, 22.482], [7.534, 5.959, 16.952], [5.507, 5.217, 24.499], [10.616, 8.263, 20.355], [10.747, 8.074, 22.495], [9.004, 8.031, 24.456], [0.63, 7.408, 18.609], [7.255, 2.821, 22.481], [1.577, 5.554, 16.9], [9.006, 1.411, 22.966], [7.383, 2.852, 20.36], [5.508, 6.659, 22.977], [7.258, 4.07, 24.069], [9.023, 6.986, 20.903], [3.913, 9.648, 18.744], [4.132, 1.83, 18.576], [5.558, 0.388, 19.119], [3.756, 9.326, 24.073], [7.258, 5.546, 22.686], [2.007, 10.473, 24.494], [2.036, 5.893, 18.852], [5.505, 10.473, 24.495], [2.003, 8.031, 24.448], [9.008, 5.219, 24.502], [5.361, 5.572, 19.33], [3.865, 2.855, 20.337], [7.256, 9.325, 24.075], [7.147, 1.62, 18.817], [2.006, 6.66, 22.978], [7.257, 0.293, 22.681], [3.754, 8.071, 22.492], [9.444, 2.882, 15.974], [9.51, 5.377, 17.093], [3.141, 9.228, 16.092], [2.002, 0.384, 17.905], [0.482, 7.27, 14.733], [8.481, 10.449, 14.724], [1.542, 5.182, 13.644], [10.74, 9.464, 16.601], [8.517, 7.705, 16.516], [4.479, 3.246, 16.425], [8.959, 9.225, 19.656], [8.591, 10.7, 17.245], [5.664, 4.051, 20.563], [5.769, 6.778, 13.723], [3.02, 10.119, 13.573], [6.517, 0.758, 14.14], [3.587, 4.487, 19.099], [10.599, 9.612, 14.145], [4.947, 8.346, 17.116], [3.813, 7.701, 12.695], [2.071, 6.838, 20.77]]}, "run_times": ["melt and quench of 2 cells with the learned potential PET-MAD, 64 runs (164 atoms): 2,298 to 8,428 s each on 4 vCPUs (AMD EPYC, Intel Xeon).", "r²SCAN relaxation, 128 runs (164 atoms): 363 to 3,059 s each on 16 vCPUs (AMD EPYC, Intel Xeon).", "HSE06 single point, 4 runs (164 atoms): 1,008 to 1,417 s each on 16 vCPUs (AMD EPYC, Intel Xeon)."]}